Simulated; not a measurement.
{"formula": "NaNpO2(CO3)", "space_group": "Pmn2_1", "property": "surface energy and band edges", "of": {"face": "(1 1 2)", "terminations": ["O, with 2 O at 0.27 Å beneath it as cut", "O, with 3 O at 0.17 Å beneath it as cut"]}, "method": {"name": "r²SCAN on a slab", "program": "dft"}, "notes": ["The cut breaks 8.6 Na–O (2.35 to 2.84 Å) and 7.3 Np–O (2.49 to 2.60 Å) bonds per nm², for the two new faces together.", "The slab's two sides differ, so its energy and stress are their means, and any pair of numbers is in the order of the terminations.", "The slab is bare and stoichiometric. A learned potential (PET-OMat) chose its cut.", "The values leave out spin–orbit coupling.", "The remaining notes are on the crystal's structure and ground state.", "A partly filled 5f shell has several states in r²SCAN, and a calculation can end in one that is up to 0.1 eV per atom above the lowest, with another gap and another ranking of the magnetic orders.", "The ground state's moments on neptunium are the spins alone, without the orbital moments that spin–orbit coupling brings. The real moments on neptunium, and their order, may be quite different, or they may vanish.", "r²SCAN puts the filled 5f levels of neptunium too high and the empty ones too low, so the real gap may be much wider than r²SCAN's, as it was by 1.5 to 2 eV in our tests of three dioxides.", "r²SCAN can choose the wrong magnetic order, or give one to a crystal that really has none."], "caution": "Some of these results are doubtful; see the notes after them.", "structure": {"cell": {"a": 4.89, "b": 4.385, "c": 10.602}, "sites": [["Na", "2a", 0, 0.2786, 0], ["Np", "2a", 0, 0.7662, 0.2551], ["C", "2a", 0, 0.85, 0.7518], ["O", "2a", 0, 0.1387, 0.7801], ["O", "2a", 0, 0.742, 0.4267], ["O", "2a", 0, 0.7802, 0.0819], ["O", "4b", 0.2322, 0.723, 0.7382]], "relaxed_in": "r²SCAN", "starting_structure": "a calculated one from the Materials Project", "slab": {"atoms": 96, "thickness_A": 16.7, "surface_cell": {"a": 6.57, "b": 12.47, "gamma": 93.3}}}, "values": {"mean_surface_energy_J_per_m2": null, "ionisation_energy_eV": null, "electron_affinity_eV": null}, "ground_state": {"method": "r²SCAN", "program": "dft", "energy_above_hull_meV_per_atom": 0, "magnetic_order": "ferromagnetic", "kind_of_order_is_decided_in_this_method": false}, "notes_on_the_results": {"notes": ["As cut, the slab has an electric field inside, from a polar cut or from charge that passes between its sides, and it wasn't relaxed. Another termination of this face needn't have one. Such a field tilts a slab's levels, and makes its energy depend on its thickness. So its figures are unreliable, and none is given as a value.", "The remaining notes are on the crystal's structure and ground state.", "The magnetic order is undecided, since the lowest states are too close to rank with confidence."], "on_the_method": {"known_error": "None applies, since it gives no value."}}, "run_times": {"this_property": ["The learned potential PET-OMat, first guess at the structure, which DFT may not use (16 atoms): 8 s on 4 vCPUs (AMD EPYC).", "The learned potential PET-OMat, screening and relaxations of candidate slabs, 5 runs (at most 96 atoms): from 91 s (1 face) to 7.7 min (13 faces) on 16 vCPUs (AMD EPYC), summing to 15 min.", "r²SCAN single point, 12 runs (spin-polarised): from 33 s (32 atoms, 48 k-points) to 36 min (96 atoms, 8 k-points, cell with vacuum) on 16 vCPUs, summing to 2.0 h.", "r²SCAN single point, 3 runs (16 atoms, spin-polarised): from 77 s (64 k-points) to 2.1 min (72 k-points) on 4 vCPUs (Intel Xeon), summing to 5.3 min.", "r²SCAN single point, 5 runs (spin-polarised, cell with vacuum): from 13 min (64 atoms, 8 k-points) to 2.7 h (96 atoms, 45 k-points) on 32 vCPUs, summing to 6.6 h.", "r²SCAN relaxation in a fixed cell, 6 runs (spin-polarised, cell with vacuum): from 6.2 min (48 atoms, 8 k-points, 8 steps) to 3.0 h (64 atoms, 6 k-points, 46 steps) on 16 vCPUs, summing to 6.1 h.", "r²SCAN single point with band energies, 2 runs (spin-polarised, cell with vacuum): 18 min (80 atoms, 18 k-points, bands at 18 k-points) and 31 min (96 atoms, 8 k-points, bands at 14 k-points) on 16 vCPUs.", "r²SCAN single point with band energies (16 atoms, 36 k-points, bands at 1 k-point, spin-polarised): 56 s on 4 vCPUs (Intel Xeon).", "r²SCAN single point with band energies (96 atoms, 8 k-points, bands at 14 k-points, spin-polarised, cell with vacuum): 22 min on 32 vCPUs (AMD EPYC).", "HSE06 single point with band energies, 2 runs (16 atoms, 36 k-points, bands at 1 k-point, spin-polarised): 2.6 to 3.7 min each on 16 vCPUs (Intel Xeon).", "PBEsol+U single point, 2 runs (16 atoms, 18 k-points, spin-polarised): 14 to 37 s each on 4 vCPUs (AMD EPYC).", "PBEsol+U search for the lowest filling of the orbitals (16 atoms, 18 k-points, spin-polarised, light settings): 80 s on 4 vCPUs (AMD EPYC).", "HSE06 single point (48 atoms, 8 k-points, spin-polarised, cell with vacuum): 91 min on 16 vCPUs (Intel Xeon).", "HSE06 single point, with its SCF unconverged (64 atoms, 4 k-points, spin-polarised, cell with vacuum): 26 min on 16 vCPUs (Intel Xeon).", "HSE06 single point, unfinished, 2 runs (64 atoms, 4 k-points, spin-polarised, cell with vacuum): 5.0 h each on 16 vCPUs (Intel Xeon).", "r²SCAN single point, with its SCF unconverged, 2 runs (96 atoms, 8 k-points, spin-polarised, cell with vacuum): 26 to 27 min each on 16 vCPUs (Intel Xeon).", "r²SCAN single point, with its SCF unconverged, 3 runs (96 atoms, 45 k-points, spin-polarised, cell with vacuum): 55 min to 2.1 h each on 32 vCPUs (AMD EPYC), summing to 4.1 h.", "r²SCAN single point, out of memory, 2 runs (96 atoms, 45 k-points, spin-polarised, cell with vacuum): 1 to 2 s each on 32 vCPUs (AMD EPYC).", "Together these used 708 vCPU-hours.", "These runs were for 7 cuts of its faces together."]}}